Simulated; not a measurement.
{"formula": "TlIn5Br6", "space_group": "C2/m", "property": "spin–orbit splittings at the band edges", "method": {"name": "r²SCAN with spin–orbit coupling", "program": "dft", "known_error": "In our tests on 11 semiconductors with no atom heavier than tellurium, r²SCAN's split-off energies were typically 5% under the measured ones (in Carrier and Wei, arXiv:cond-mat/0403409), while its gaps are usually too narrow, and its spin splittings have had only one test against measurement (Sakano et al., arXiv:1205.3005)."}, "notes": ["The bands, and so the gap, were made self-consistent with spin–orbit coupling, with no atom moved.", "The crystal has an inversion, which with time reversal keeps every level twofold, so no band's spins are split.", "Coordinates of k are in the reciprocal axes of the conventional cell.", "The remaining notes are on the crystal's structure and ground state.", "Without spin–orbit coupling, the gap in r²SCAN+rVV10 of a halide of Tl or Pb is typically about 10% too narrow."], "values": {"r²SCAN_gap_without_the_coupling_eV": 1.39, "r²SCAN_gap_with_the_coupling_eV": 1.33, "valence_top_at": "Γ", "conduction_bottom_at": "zone-boundary point k = (0.5, 0.5, −0.5)", "valence_spin_splitting_meV": 0, "valence_spin_splitting_coefficient_α_eV_Å": 0, "conduction_spin_splitting_meV": 0, "conduction_spin_splitting_coefficient_α_eV_Å": 0}, "structure": {"cell": {"a": 8.036, "b": 13.907, "c": 8.038, "beta": 109.44}, "sites": [["Tl", "2a", 0, 0, 0], ["In", "2d", 0, 0.5, 0.5], ["In", "4g", 0, 0.3328, 0], ["In", "4h", 0, 0.1655, 0.5], ["Br", "4i", 0.2528, 0, 0.7512], ["Br", "8j", 0.2482, 0.3325, 0.7482]], "relaxed_in": "r²SCAN+rVV10", "starting_structure": "a calculated one from the Alexandria database"}, "ground_state": {"method": "r²SCAN+rVV10", "program": "dft", "energy_above_hull_meV_per_atom": 69, "magnetic_order": "none"}, "notes_on_the_results": {"notes": ["Without the coupling, neither edge is a threefold level that lies clear of the other bands, so no split-off energy is given."]}, "run_times": {"this_property": ["r²SCAN single point, 2 runs (12 atoms): 14 s (3×3×3 k-mesh) and 29 s (96 k-points) on 4 vCPUs (Intel Xeon).", "r²SCAN single point with band energies, 2 runs (12 atoms, 3×3×3 k-mesh): 12 s (bands at 37 k-points) and 14 s (bands at 75 k-points) on 16 vCPUs (Intel Xeon).", "r²SCAN+SOC single point with band energies (12 atoms, 3×3×3 k-mesh, with a search for the band edges over many further k-points): 18 s on 16 vCPUs (Intel Xeon).", "Together these used 15 vCPU-minutes."]}}